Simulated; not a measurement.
{"material": "amorphous Si₆₂H₂₄N₇O₇ at 2.322 g/cm³", "nominal_atomic_percent": {"H": 24.0, "N": 7.0, "O": 7.0, "Si": 62.0}, "how_its_cells_were_made": "Learned potentials (NEPs) cooled 6 melts of about 118 atoms (starting temperature 2200 to 2500 K) at 4.8 to 21 K/ps, at the stated density. Of several coolings of each, the amorphous one of lowest energy was annealed by the learned potential PET-MAD. The amorphous ones were 4 from NEP89 and 2 from the NEP fitted to PBEsol. VASP, in r²SCAN+rVV10 without spin, then relaxed each glass's atoms at 0 K. Springs hindered gas molecules from forming while it was hot, and O from bonding to C or H. The density is an input. So fast a quench leaves far more dangling bonds than a real film has, and the composition may really crystallise or unmix.", "cell": "Number 3 of 6. One cell's values scatter about the glass's.", "atoms_in_the_cell": {"H": 28, "N": 8, "O": 8, "Si": 73}, "structure": {"method": "A learned potential's quench, last relaxed in r²SCAN+rVV10 by our DFT code.", "cubic_cell_side_angstrom": 11.836, "positions_angstrom": {"H": [[5.03, 11.64, 7.0], [1.38, 10.25, 3.18], [10.79, 4.04, 11.46], [9.17, 4.72, 9.89], [3.11, 10.58, 7.51], [10.33, 4.62, 1.91], [10.05, 1.39, 5.63], [3.15, 7.28, 9.23], [8.56, 11.66, 6.43], [4.86, 9.69, 5.58], [9.96, 6.46, 4.77], [3.4, 9.54, 9.84], [8.18, 7.91, 8.48], [10.34, 9.11, 8.18], [5.43, 7.2, 7.15], [9.66, 2.37, 9.42], [9.52, 3.58, 6.23], [3.99, 6.1, 7.19], [3.3, 11.57, 4.86], [1.93, 0.29, 6.69], [10.48, 10.15, 6.42], [9.12, 4.7, 4.34], [8.28, 1.41, 8.0], [11.12, 11.45, 0.31], [5.73, 0.0, 4.74], [4.64, 9.11, 8.03], [9.32, 6.7, 7.7], [2.27, 7.5, 6.51]], "N": [[9.59, 7.18, 2.03], [0.77, 3.48, 1.45], [1.1, 9.7, 5.76], [1.36, 8.87, 8.47], [11.54, 9.01, 1.08], [11.45, 7.56, 6.49], [11.65, 8.19, 3.72], [0.34, 6.36, 1.61]], "O": [[4.86, 5.49, 9.27], [6.1, 4.8, 6.29], [4.99, 2.4, 6.48], [7.39, 2.44, 5.93], [6.76, 4.74, 10.78], [7.24, 5.89, 8.33], [6.47, 3.43, 8.43], [7.41, 6.95, 5.71]], "Si": [[11.79, 11.58, 8.61], [2.75, 7.34, 3.69], [5.37, 8.41, 11.05], [1.8, 1.72, 6.29], [3.74, 0.03, 3.46], [1.26, 8.93, 0.26], [7.8, 4.52, 3.66], [0.0, 6.13, 9.47], [4.42, 10.18, 0.43], [8.95, 6.28, 0.64], [3.0, 5.04, 7.01], [10.21, 5.25, 10.81], [8.61, 10.67, 9.98], [7.62, 1.84, 11.36], [2.26, 11.03, 0.28], [6.53, 6.27, 6.9], [1.96, 0.21, 9.98], [9.98, 11.18, 3.37], [0.54, 8.31, 9.95], [5.55, 0.17, 9.48], [5.06, 5.53, 1.68], [2.52, 10.09, 8.77], [10.82, 4.29, 6.31], [8.96, 9.4, 4.45], [11.77, 4.79, 2.2], [8.27, 0.83, 2.89], [1.25, 9.1, 4.12], [7.34, 7.97, 0.45], [1.99, 6.96, 1.43], [8.34, 4.17, 1.5], [7.74, 9.31, 8.35], [10.57, 7.79, 5.0], [8.34, 10.05, 0.34], [6.35, 4.86, 9.25], [4.99, 7.54, 3.14], [11.04, 1.87, 9.15], [6.41, 3.86, 0.34], [1.04, 2.01, 4.16], [7.15, 2.38, 4.26], [0.4, 3.05, 7.63], [4.98, 2.09, 3.29], [3.69, 1.72, 9.35], [6.3, 3.27, 6.8], [3.57, 2.75, 7.21], [8.15, 7.95, 2.72], [10.65, 9.79, 9.47], [2.42, 2.92, 1.79], [5.62, 0.46, 0.01], [1.83, 0.69, 2.18], [6.84, 11.2, 1.73], [5.6, 9.63, 9.05], [3.79, 4.14, 3.23], [3.26, 5.5, 0.15], [9.34, 2.06, 1.18], [2.38, 5.27, 4.76], [4.63, 2.38, 0.89], [5.05, 9.95, 2.66], [11.77, 10.91, 6.32], [0.71, 2.04, 10.86], [2.62, 3.51, 10.71], [7.88, 10.35, 6.28], [6.93, 6.61, 4.12], [11.78, 1.89, 1.18], [5.68, 10.9, 5.89], [1.11, 8.35, 6.84], [0.32, 4.24, 4.41], [11.21, 7.69, 2.12], [4.07, 6.64, 10.19], [7.77, 0.87, 9.28], [11.13, 0.71, 4.85], [10.51, 10.4, 1.2], [10.72, 6.31, 7.46], [1.64, 4.63, 8.83]]}}, "density": {"method": "It's an input.", "g_per_cm3": 2.32}, "pressure": {"method": "The static pressure at that density, in r²SCAN+rVV10 by our DFT code.", "known_error": "It was within 1.5 GPa of VASP's in 19 films. It depends on the quench, and isn't a prediction of a deposited film's stress.", "gpa": 3.8}, "thermal_conductivity": {"method": "Calculated by the harmonic theory of Allen and Feldman, in r²SCAN+rVV10 without spin, by our plane-wave PAW DFT code. That relaxed the cell's atoms again at its volume, to 0.003 eV/Å, and found its force constants by perturbation theory, at 500 eV and the k-point (¼, ¼, ¼). They were interpolated to 4×4×4 wavevectors. The long-ranged forces of the Born charges are left out in this cell, where the filled and empty levels at that k-point, which may be a defect's, lie within 0.5 eV, and the levels there are smeared by 0.05 eV. A mode's diffusivity sums its couplings to the others by the heat flux, and we gave that sum's delta function a Gaussian's standard deviation of 1.2 meV, which is four spacings of the lower half of the modes. The modes have Bose–Einstein statistics, and the structure is frozen at every temperature. Anharmonicity, the long free paths of sound waves, any electrons' heat and a film's interfaces are left out.", "known_error": "It failed its check, and can read far too low. For 17 films of silicon nitride, silicon and carbon at room temperature, it gave a median 0.7 of the measured value, and 0.4 to 1.0 for eight in ten. It told them apart no better than one constant does. Hydrogenated silicon came out at a third of the measured value, and a bulk diamond-like carbon at under a tenth. Three carbon films read 0.8 to 1.5 at room temperature, and 0.4 to 0.9 at 100 K.", "cautions": ["Some of these results are doubtful; see the notes after them."], "at_300_k_w_per_m_k": 0.593, "along_x_y_and_z_at_300_k_w_per_m_k": [0.518, 0.613, 0.648], "by_temperature_w_per_m_k": {"100 K": 0.361, "150 K": 0.466, "200 K": 0.529, "250 K": 0.568, "300 K": 0.593, "400 K": 0.623, "500 K": 0.638, "600 K": 0.648}, "notes_on_the_results": {"cautions": ["In this cell, halving or doubling the Gaussian changes the value at 100 K by 10%."]}}, "run_times": ["r²SCAN+rVV10 relaxation, perturbation theory and Allen–Feldman sums in our DFT code (117 atoms): 748 s on 16 vCPUs (AMD EPYC)."]}